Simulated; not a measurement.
{"formula": "CdRhF6", "space_group": "R-3", "property": "electric field gradients and quadrupole couplings", "method": {"name": "r²SCAN", "program": "dft", "known_error": "In our tests on 74 crystals, none a known magnet or with a U, 83 quadrupole couplings lay typically 10% from the measured ones, but small ones can be far off, and in four salts with nearly degenerate d orbitals Fe's Mössbauer splittings were mostly 1.6 to 3 times too large."}, "notes": ["The gradients are for atoms at rest. Vzz is the tensor's principal value of largest size.", "The gradients are those of the magnetic state, whose order, uneven filling of the orbitals or slight distortion can give a site a gradient or an asymmetry that the structure's symmetry forbids. Where it makes a site's atoms differ, the largest is given.", "The remaining notes are on the crystal's structure and ground state.", "r²SCAN can choose the wrong magnetic order, or give one to a crystal that really has none."], "caution": "The crystal's structure or ground state is in some doubt; see the notes after the results.", "structure": {"cell": {"a": 5.123, "c": 14.452}, "sites": [["Cd", "3a", 0, 0, 0], ["Rh", "3b", 0, 0, 0.5], ["F", "18f", 0.0091, 0.3073, 0.4222]], "relaxed_in": "r²SCAN", "starting_structure": "a calculated one from the Materials Project"}, "values": {"sites": {"Cd": {"Vzz_1e21_V_per_m2": -1.17, "asymmetry": 0.0, "Vzz_axis": "along c"}, "Rh": {"Vzz_1e21_V_per_m2": 24.3, "asymmetry": 0.0}, "F": {"Vzz_1e21_V_per_m2": 17.4, "asymmetry": 0.11}}}, "ground_state": {"method": "r²SCAN", "program": "dft", "energy_above_hull_meV_per_atom": 0, "magnetic_order": "ferromagnetic", "kind_of_order_is_decided_in_this_method": false}, "notes_on_the_results": {"notes": ["The remaining notes are on the crystal's structure and ground state.", "The magnetic order is undecided, since the lowest states are too close to rank with confidence.", "The gap depends on the order: in r²SCAN and on the same k-points, another state, with opposed spins and no net moment, has a gap that is 0.07 eV wider.", "Without a U, the gap in r²SCAN of a compound with moments on an open d shell can be several times too narrow.", "The ground state leaves out spin–orbit coupling, which is strong on Rh, and can change or remove the moments, and with them the order and any gap."]}, "run_times": {"this_property": ["r²SCAN single point with electric field gradients (8 atoms, 8×8×8 k-mesh, spin-polarised): 11 s on 16 vCPUs (AMD EPYC)."]}}